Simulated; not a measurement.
{"formula": "Eu5Sn3H", "space_group": "I4/mcm", "property": "surface energy and work function", "of": {"face": "(0 0 1)", "terminations": ["half a plane of SnH, with 2 Eu at 1.49 Å beneath it as cut", "half a plane of SnH, with 2 Eu at 1.49 Å beneath it as cut"]}, "method": {"name": "r²SCAN on a slab", "program": "dft", "known_error": "In our r²SCAN tests on four faces of Fe and Ni, work functions were 0.25 to 1.0 eV too low, and Fe's mean surface energy matched measurement; other magnets' are untested."}, "notes": ["The slab was started in the crystal's magnetic order, and no other was tried at the face.", "The surface stress is rough: in our test on one face of a metal, it went from 0.8 to 1.9 N/m with the mesh and the thickness.", "The moments are sizes, for each element's outermost atoms, however deep those lie. Each is within a sphere whose radius is about 0.4 of its atom's shortest bond, so a change in that bond at the face changes the value by that alone.", "The cut leaves half of one plane on each side, and a face that ends in a whole plane can have very different values.", "The cut breaks 14.1 Eu–Sn (3.48 to 3.85 Å), 5.7 Eu–Eu (3.61 Å) and 5.7 Eu–H (2.46 Å) bonds per nm², for the two new faces together.", "The slab's two sides end in the same planes, but their atoms may lie differently, so its energy and stress are their means, and any pair of numbers has one for each.", "The slab is bare and stoichiometric. A learned potential (PET-OMat) chose its cut and starting positions, from which r²SCAN relaxed it, with its middle held. A reconstruction may have been missed, and no other thickness was tried.", "The values leave out spin–orbit coupling.", "The remaining notes are on the crystal's structure and ground state.", "r²SCAN can make the volume of a compound of divalent Eu 5% too small.", "r²SCAN can choose the wrong magnetic order in a metal."], "caution": "The crystal's structure or ground state is in some doubt; see the notes after the results.", "structure": {"cell": {"a": 8.41, "c": 15.192}, "sites": [["Eu", "4c", 0, 0, 0], ["Eu", "16l", 0.1644, 0.6644, 0.1519], ["Sn", "4a", 0, 0, 0.25], ["Sn", "8h", 0.3766, 0.8766, 0], ["H", "4b", 0, 0.5, 0.25]], "relaxed_in": "r²SCAN", "starting_structure": "a calculated one from the Materials Project", "slab": {"atoms": 36, "thickness_A": 15.2, "surface_cell": {"a": 8.41, "b": 8.41, "gamma": 90.0}}}, "values": {"mean_surface_energy_J_per_m2": 0.88, "work_function_eV": [3.44, 3.55], "mean_tensile_surface_stress_averaged_over_directions_N_per_m": -0.3, "outer_atoms_move_out_from_slab_middle_A": [{"Sn": -0.6, "H": -0.28}, {"Sn": -0.55, "H": -0.28}], "moment_within_spheres_of_topmost_atoms_μB": [{"Eu": {"least": 6.56, "greatest": 6.91}}, {"Eu": {"least": 6.55, "greatest": 6.89}}], "their_moment_within_spheres_in_the_crystal_μB": [{"Eu": 6.64}, {"Eu": 6.64}]}, "ground_state": {"method": "r²SCAN", "program": "dft", "energy_above_hull_meV_per_atom": 0, "magnetic_order": "antiferromagnetic"}, "notes_on_the_results": {"notes": ["Another cut of this face gives 0.91 J/m², as the mean of its two sides.", "The remaining notes are on the crystal's structure and ground state.", "In its magnetic order, a distortion shifts atoms by up to 0.06 Å, which is averaged out in the structure that is given.", "r²SCAN puts europium's filled 4f states too high, which often closes a gap. In that functional the crystal's electrons nearly fill whole bands, so the real one may well be a semiconductor.", "Spin–orbit coupling takes the ground state's density of states at the Fermi level from 1.14 to 2.15 per eV per atom. So large a change may come from a sharp peak, and is then unreliable."]}, "run_times": {"this_property": ["The learned potential PET-OMat, first guess at the structure, which DFT may not use (36 atoms): 12 s on 4 vCPUs (AMD EPYC).", "The learned potential PET-OMat, screening and relaxations of candidate slabs, 3 runs (at most 96 atoms): from 1.9 min (1 face) to 3.3 min (6 faces) on 16 vCPUs (AMD EPYC), summing to 7.2 min.", "r²SCAN relaxation in a fixed cell, 3 runs (72 atoms, spin-polarised, cell with vacuum, 7 steps): from 9.8 min (10 k-points) to 26 min (15 k-points) on 32 vCPUs, summing to 47 min.", "r²SCAN relaxation in a fixed cell, 2 runs (36 atoms, 25 k-points, spin-polarised, cell with vacuum, 5 steps): 1.8 to 9.2 min each on 16 vCPUs.", "r²SCAN single point, 3 runs (72 atoms, spin-polarised, cell with vacuum): from 8.7 min to 23 min (both of those: 28 k-points) on 32 vCPUs, summing to 41 min.", "r²SCAN single point, 5 runs (36 atoms, spin-polarised): from 90 s (245 k-points) to 6.1 min (49 k-points, cell with vacuum) on 16 vCPUs (AMD EPYC), summing to 19 min.", "Together these used 57 vCPU-hours.", "These runs were for 5 cuts of its faces together."]}}